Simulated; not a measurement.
{"formula": "VCoRuAl", "space_group": "F-43m", "property": "Bader charges", "method": {"name": "r²SCAN, with Bader's analysis of the density", "program": "our DFT code", "known_error": "In our tests on over 100 crystals, our DFT code's and VASP's mean charges of an element differed by 0.01 e in the median, and by about 0.3 e at most, in perchlorates, where our DFT code's match a calculation with all the electrons."}, "notes": ["A Bader charge is not an oxidation state: in a salt it's usually smaller, and in an alloy it also counts how the atoms share the space.", "Our own script averages the atoms' charges, and gives any maximum of the density on a bond between two like atoms of a non-metal or metalloid to those atoms.", "Electrons between the atoms, as in an electride, count as an atom's unless the density has a maximum there.", "The remaining notes are on the crystal's structure and ground state.", "r²SCAN puts the magnetic metals Cr, Fe and Co too low in energy beside many of their compounds, so one that has been made can seem unstable, most of all where that element is among its competing phases.", "r²SCAN can give a metal moments that are too large, or that the real one lacks, and can choose the wrong order."], "structure": {"cell": {"a": 5.861}, "sites": [["V", "4a", 0, 0, 0], ["Co", "4c", 0.25, 0.25, 0.25], ["Ru", "4d", 0.75, 0.75, 0.75], ["Al", "4b", 0.5, 0.5, 0.5]], "relaxed_in": "r²SCAN", "starting_structure": "a calculated one from the Open Quantum Materials Database"}, "values": {"mean_charges_e": {"V": 1.12, "Co": -0.85, "Ru": -2.18, "Al": 1.92}, "mean_basin_volumes_Å3": {"V": 9.3, "Co": 14.2, "Ru": 21.3, "Al": 5.4}}, "ground_state": {"method": "r²SCAN", "program": "our DFT code", "energy_above_hull_meV_per_atom": 53, "magnetic_order": "antiferromagnetic"}, "run_times": {"this_property": ["Our DFT code, r²SCAN single point with Bader charges (8 atoms, 864 k-points, spin-polarised): 2.3 min on 4 vCPUs (AMD EPYC)."]}}